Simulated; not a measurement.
{"formula": "SnP2O6", "space_group": "Cc", "property": "refractive index and optical absorption", "method": {"name": "r²SCAN by independent particles, moved to HSE06's gap, without excitons, local fields, phonons or spin–orbit coupling", "program": "dft", "known_error": "In our tests on 54 crystals with direct gaps over 1.2 eV, it missed the refractive index measured below the gap by 3% on average, while Abbe numbers were about a quarter too high, and absorption near the edge was often only half the measured."}, "notes": ["Coordinates of k are in the reciprocal axes of the conventional cell.", "The remaining notes are on the crystal's structure and ground state.", "The gap in r²SCAN is typically 20 to 30% too narrow, by our tests."], "caution": "The crystal's structure or ground state is in some doubt; see the notes after the results.", "structure": {"cell": {"a": 12.898, "b": 6.93, "c": 8.568, "beta": 126.88}, "sites": [["Sn", "4a", 0, 0.1336, 0], ["P", "4a", 0.0762, 0.3701, 0.6307], ["P", "4a", 0.2125, 0.3552, 0.4517], ["O", "4a", 0.0268, 0.1739, 0.6203], ["O", "4a", 0.1335, 0.1961, 0.3103], ["O", "4a", 0.1542, 0.4387, 0.8542], ["O", "4a", 0.1994, 0.3562, 0.6237], ["O", "4a", 0.3547, 0.3541, 0.5487], ["O", "4a", 0.4867, 0.0241, 0.4964]], "relaxed_in": "r²SCAN", "starting_structure": "a calculated one from the Open Quantum Materials Database"}, "values": {"refractive_index_at_long_wavelengths": 1.63, "electronic_permittivity": 2.66, "refractive_index_at_589_nm": 1.66, "refractive_index_at_589_nm_by_polarisation": {"at 5° from c": 1.62, "nearly perpendicular to the bc plane": 1.67, "along b": 1.68}, "birefringence_at_long_wavelengths": 0.06, "birefringence_at_589_nm": 0.066, "abbe_number": 36, "onset_of_direct_absorption_at_1_per_μm_eV": 5.2, "onset_above_band_gap_eV": 0.26, "onset_of_direct_absorption_at_10_per_μm_eV": 5.51, "direct_absorption_at_589_nm_per_μm": 0, "efficiency_of_an_ideal_solar_cell_0.5_μm_thick_by_direct_absorption_percent": 0.0}, "ground_state": {"method": "r²SCAN", "program": "dft", "energy_above_hull_meV_per_atom": 27, "magnetic_order": "none"}, "notes_on_the_results": {"notes": ["Every transition is moved up by 0.76 eV, which makes the least direct gap 5.20 eV, as in HSE06. The band gap in HSE06 is 4.94 eV, and without phonons nothing is absorbed between the two.", "The transition across r²SCAN's least direct gap, at a point near k = (0, 0.67, 0), is weak: its Kane energy 2|p|²/m is 0.33 eV, as a mean over polarisations. The first transition at that point whose mean Kane energy is 1 eV or more lies 0.34 eV higher.", "Some polarisation reaches 1 per μm at 5.20 eV, and at 5.82 eV all of them do, a spread of 0.62 eV. The first polarisation lies nearly perpendicular to the bc plane and the last at 5° from c, 89° apart.", "Up to 12 eV, the mean ε₂, smoothed by 0.1 eV, has peaks of 1.8 at 5.7 eV, 2.9 at 6.8 eV, 2.4 at 7.6 eV and 1.9 at 9.0 eV.", "The onsets share the error of HSE06's gap. In our tests on crystals other than halides to which it gave 4 to 6 eV, HSE06 missed 14 measured band gaps by 0.4 eV on average, nearly always too narrow, and 28 edges of absorption by as much, either way.", "The remaining notes are on the crystal's structure and ground state.", "Another structure of this formula, one from the Materials Project in space group Pbca, lies 12 meV per atom below the crystal."]}, "run_times": {"this_property": ["HSE06 single point with band energies (18 atoms, 3×3×3 k-mesh, bands at 5 k-points): 23 s on 16 vCPUs (AMD EPYC).", "r²SCAN single point with independent-particle optics (18 atoms, 60 k-points, 122 bands, k·p interpolation between the k-points): 2.1 min on 4 vCPUs (Intel Xeon).", "r²SCAN single point with independent-particle optics (18 atoms, 60 k-points, 1 k-point for the optics, 35 empty bands): 58 s on 4 vCPUs (Intel Xeon).", "Together these used 18 vCPU-minutes."]}}